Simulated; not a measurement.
{"formula": "AgHg2GaTe4", "space_group": "I-42m", "property": "Bader charges", "method": {"name": "r²SCAN+rVV10, with Bader's analysis of the density", "program": "our DFT code", "known_error": "In our tests on over 100 crystals, our DFT code's and VASP's mean charges of an element differed by 0.01 e in the median, and by about 0.3 e at most, in perchlorates, where our DFT code's match a calculation with all the electrons."}, "notes": ["A Bader charge is not an oxidation state: in a salt it's usually smaller, and in an alloy it also counts how the atoms share the space.", "Our own script averages the atoms' charges, and gives any maximum of the density on a bond between two like atoms of a non-metal or metalloid to those atoms.", "The values leave out spin–orbit coupling.", "The remaining notes are on the crystal's structure and ground state.", "r²SCAN+rVV10 puts Cu's and Ag's filled d levels too high, so such a compound's gap is typically 0.6 to 1.1 eV too narrow, and can close.", "With spin–orbit coupling a gap in r²SCAN+rVV10 is usually too narrow, so it needn't be nearer the real one than the gap without."], "structure": {"cell": {"a": 6.421, "c": 12.569}, "sites": [["Ag", "2a", 0, 0, 0], ["Hg", "4d", 0, 0.5, 0.25], ["Ga", "2b", 0, 0, 0.5], ["Te", "8i", 0.2406, 0.2406, 0.383]], "relaxed_in": "r²SCAN+rVV10", "starting_structure": "a calculated one, made by putting other elements into a structure from the Materials Project or the Crystallography Open Database and relaxing it with the learned potential PET-OMat"}, "values": {"mean_charges_e": {"Ag": 0.15, "Hg": 0.17, "Ga": 0.71, "Te": -0.3}, "mean_basin_volumes_Å3": {"Ag": 25.6, "Hg": 29.4, "Ga": 18.4, "Te": 39.1}}, "ground_state": {"method": "r²SCAN+rVV10", "program": "our DFT code", "energy_above_hull_meV_per_atom": 3, "magnetic_order": "none"}, "run_times": {"this_property": ["Our DFT code, r²SCAN+rVV10 single point with Bader charges (8 atoms, 147 k-points): 27 s on 4 vCPUs (AMD EPYC)."]}}